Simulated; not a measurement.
{"series": "Core levels after adsorption of compounds of Al on Ru(0001), with a full layer of H in fcc hollows", "what_changes": "the ligands", "about": "These values are gathered from the members' own records, and the series may have further members that aren't given here. A pair of members is compared in the methods that have both. The methods disagree on it if two put it in opposite orders, each by more than any stated margin, and it's otherwise too close to tell if one is within that margin. Signs are counted likewise. A percentage is null where the mean size is within the margin. Agreement between methods doesn't show that they're right.", "quantities": [{"quantity": "Al 2p3/2 binding energy from the Fermi level, in eV", "methods_and_checks": ["Plane-wave PAW DFT in VASP 6.6.1, as the difference of total energies with and without a core hole, corrected on a surface for the hole's periodic images. Each functional takes the same structure, which r²SCAN+rVV10 in our DFT code relaxed, mostly from a learned potential's proposal. Each element's binding energies are tied to one measured line, so the functionals' agreement on their size shows little, and it's their changes between members that test them. The runs have a frozen core, and on our test molecules r²SCAN's 2p shifts of Al, Si, P and S were on average 6 to 7% larger than all-electron PySCF's, by up to 0.6 eV, and some metals' were off by as large a share or more. A small shift whose initial- and final-state parts nearly cancel can be off by a larger one. A member with unlike atoms of an element gives the sort that its note names. Unless the quantity names an element, that atom can be of another element from one member to the next, as the one that binds comes first. Outside metals each face has its own zero, its vacuum level, so a change of binding energy between faces includes that of their potentials, and spectra wouldn't show it as it stands. Members can differ in their site and coverage, and their own records have the known errors."], "members": [{"member": "AlCl3", "note": "2p3/2 of Al in AlCl3, bonded to 3 Cl, and to Ru of the surface; its sort is unchecked against measurements", "r²SCAN": 73.67, "RPBE": 73.6, "PBEsol": 73.5}, {"member": "AlMeCl2", "note": "2p3/2 of Al in AlMeCl2, bonded to C and 2 Cl, and to Ru of the surface; its sort is unchecked against measurements", "r²SCAN": 73.23, "RPBE": 73.2, "PBEsol": 73.1}, {"member": "AlHMe2", "note": "2p3/2 of Al in AlHMe2, bonded to H and 2 C, and to 2 Ru of the surface; its sort is unchecked against measurements", "r²SCAN": 72.47, "RPBE": 72.51, "PBEsol": 72.46}, {"member": "AlH3(NMe3)", "note": "2p3/2 of Al in AlH3(NMe3), bonded to 3 H and N, and to 3 Ru of the surface; its sort is unchecked against measurements", "r²SCAN": 73.13, "RPBE": 73.16, "PBEsol": 73.07}, {"member": "AlMe2(OiPr)", "note": "2p3/2 of Al in AlMe2(OiPr) (which has no bond to the surface), bonded to O and 2 C; its own record has a doubt; its sort is unchecked against measurements", "r²SCAN": 72.89, "RPBE": 72.9, "PBEsol": 72.79}, {"member": "AlEt3", "note": "2p3/2 of Al in AlEt3 (which has no bond to the surface), bonded to 3 C; its own record has a doubt; its sort is unchecked against measurements", "r²SCAN": 72.17, "RPBE": 72.21, "PBEsol": 72.12}, {"member": "Al(NMe2)3", "note": "2p3/2 of Al in Al(NMe2)3, bonded to 3 N, and to Ru of the surface; its sort is unchecked against measurements", "r²SCAN": 72.81, "RPBE": 72.85, "PBEsol": 72.73}], "agreement": {"margin": 0.1, "all methods": {"on_each_member's_sign": {"agree": 7, "disagree": 0}, "on_each_pair's_order": {"agree": 19, "disagree": 0, "too_close_to_tell": 2}}, "RPBE against r²SCAN": {"on_each_member's_sign": {"agree": 7, "disagree": 0}, "on_each_pair's_order": {"agree": 19, "disagree": 0, "too_close_to_tell": 2}, "mean_difference": 0.00857, "mean_absolute_difference_as_percent_of_the_mean_size": 0.1, "mean_absolute_difference_in_changes_between_members_as_percent_of_their_mean_size": 7.9}, "PBEsol against r²SCAN": {"on_each_member's_sign": {"agree": 7, "disagree": 0}, "on_each_pair's_order": {"agree": 19, "disagree": 0, "too_close_to_tell": 2}, "mean_difference": -0.0857, "mean_absolute_difference_as_percent_of_the_mean_size": 0.1, "mean_absolute_difference_in_changes_between_members_as_percent_of_their_mean_size": 10.7}}}, {"quantity": "shift of the named atom's line from the free molecule's, in eV", "methods_and_checks": ["Plane-wave PAW DFT in VASP 6.6.1, as the difference of total energies with and without a core hole, corrected on a surface for the hole's periodic images. Each functional takes the same structure, which r²SCAN+rVV10 in our DFT code relaxed, mostly from a learned potential's proposal. Each element's binding energies are tied to one measured line, so the functionals' agreement on their size shows little, and it's their changes between members that test them. The runs have a frozen core, and on our test molecules r²SCAN's 2p shifts of Al, Si, P and S were on average 6 to 7% larger than all-electron PySCF's, by up to 0.6 eV, and some metals' were off by as large a share or more. A small shift whose initial- and final-state parts nearly cancel can be off by a larger one. A member with unlike atoms of an element gives the sort that its note names. Unless the quantity names an element, that atom can be of another element from one member to the next, as the one that binds comes first. Outside metals each face has its own zero, its vacuum level, so a change of binding energy between faces includes that of their potentials, and spectra wouldn't show it as it stands. Members can differ in their site and coverage, and their own records have the known errors."], "members": [{"member": "AlCl3", "note": "2p3/2 of Al in AlCl3, bonded to 3 Cl, and to Ru of the surface; counted from free AlCl3's Al bonded to 3 Cl; its sort is unchecked against measurements", "r²SCAN": -3.97, "RPBE": -3.95, "PBEsol": -3.88}, {"member": "AlMeCl2", "note": "2p3/2 of Al in AlMeCl2, bonded to C and 2 Cl, and to Ru of the surface; counted from free AlMeCl2's Al bonded to C and 2 Cl; its sort is unchecked against measurements", "r²SCAN": -3.31, "RPBE": -3.32, "PBEsol": -3.25}, {"member": "AlHMe2", "note": "2p3/2 of Al in AlHMe2, bonded to H and 2 C, and to 2 Ru of the surface; counted from free AlHMe2's Al bonded to H and 2 C; its sort is unchecked against measurements", "r²SCAN": -2.33, "RPBE": -2.4, "PBEsol": -2.29}, {"member": "AlH3(NMe3)", "note": "2p3/2 of Al in AlH3(NMe3), bonded to 3 H and N, and to 3 Ru of the surface; counted from free AlH3(NMe3)'s Al bonded to 3 H and N; its sort is unchecked against measurements", "r²SCAN": -0.35, "RPBE": -0.46, "PBEsol": -0.33}, {"member": "AlMe2(OiPr)", "note": "2p3/2 of Al in AlMe2(OiPr) (which has no bond to the surface), bonded to O and 2 C; counted from free AlMe2(OiPr)'s Al bonded to O and 2 C; its own record has a doubt; its sort is unchecked against measurements", "r²SCAN": -1.54, "RPBE": -1.6, "PBEsol": -1.55}, {"member": "AlEt3", "note": "2p3/2 of Al in AlEt3 (which has no bond to the surface), bonded to 3 C; counted from free AlEt3's Al bonded to 3 C; its own record has a doubt; its sort is unchecked against measurements", "r²SCAN": -1.73, "RPBE": -1.8, "PBEsol": -1.73}, {"member": "Al(NMe2)3", "note": "2p3/2 of Al in Al(NMe2)3, bonded to 3 N, and to Ru of the surface; counted from free Al(NMe2)3's Al bonded to 3 N; its sort is unchecked against measurements", "r²SCAN": -0.86, "RPBE": -0.91, "PBEsol": -0.8}], "agreement": {"margin": 0.1, "all methods": {"on_each_member's_sign": {"agree": 7, "disagree": 0}, "on_each_pair's_order": {"agree": 21, "disagree": 0}}, "RPBE against r²SCAN": {"on_each_member's_sign": {"agree": 7, "disagree": 0}, "on_each_pair's_order": {"agree": 21, "disagree": 0}, "mean_difference": -0.05, "mean_absolute_difference_as_percent_of_the_mean_size": 2.8, "mean_absolute_difference_in_changes_between_members_as_percent_of_their_mean_size": 3.2}, "PBEsol against r²SCAN": {"on_each_member's_sign": {"agree": 7, "disagree": 0}, "on_each_pair's_order": {"agree": 21, "disagree": 0}, "mean_difference": 0.0371, "mean_absolute_difference_as_percent_of_the_mean_size": 2.0, "mean_absolute_difference_in_changes_between_members_as_percent_of_their_mean_size": 2.8}}}, {"quantity": "Cl 2p3/2 binding energy from the Fermi level, in eV", "methods_and_checks": ["Plane-wave PAW DFT in VASP 6.6.1, as the difference of total energies with and without a core hole, corrected on a surface for the hole's periodic images. Each functional takes the same structure, which r²SCAN+rVV10 in our DFT code relaxed, mostly from a learned potential's proposal. Each element's binding energies are tied to one measured line, so the functionals' agreement on their size shows little, and it's their changes between members that test them. The runs have a frozen core, and on our test molecules r²SCAN's 2p shifts of Al, Si, P and S were on average 6 to 7% larger than all-electron PySCF's, by up to 0.6 eV, and some metals' were off by as large a share or more. A small shift whose initial- and final-state parts nearly cancel can be off by a larger one. A member with unlike atoms of an element gives the sort that its note names. Unless the quantity names an element, that atom can be of another element from one member to the next, as the one that binds comes first. Outside metals each face has its own zero, its vacuum level, so a change of binding energy between faces includes that of their potentials, and spectra wouldn't show it as it stands. Members can differ in their site and coverage, and their own records have the known errors."], "members": [{"member": "AlCl3", "note": "2p3/2 of Cl in AlCl3, bonded to Al; its sort is unchecked against measurements", "r²SCAN": 197.88, "RPBE": 197.92, "PBEsol": 197.92}, {"member": "AlMeCl2", "note": "2p3/2 of Cl in AlMeCl2, bonded to Al; its sort is unchecked against measurements", "r²SCAN": 198.01, "RPBE": 198.05, "PBEsol": 198.02}], "agreement": {"margin": 0.1, "all methods": {"on_each_member's_sign": {"agree": 2, "disagree": 0}, "on_each_pair's_order": {"agree": 0, "disagree": 0, "too_close_to_tell": 1}}, "RPBE against r²SCAN": {"on_each_member's_sign": {"agree": 2, "disagree": 0}, "on_each_pair's_order": {"agree": 1, "disagree": 0}, "mean_difference": 0.04, "mean_absolute_difference_as_percent_of_the_mean_size": 0.0, "mean_absolute_difference_in_changes_between_members_as_percent_of_their_mean_size": 0.0}, "PBEsol against r²SCAN": {"on_each_member's_sign": {"agree": 2, "disagree": 0}, "on_each_pair's_order": {"agree": 0, "disagree": 0, "too_close_to_tell": 1}, "mean_difference": 0.025, "mean_absolute_difference_as_percent_of_the_mean_size": 0.0, "mean_absolute_difference_in_changes_between_members_as_percent_of_their_mean_size": 23.1}}}, {"quantity": "shift from the substrate's own line, of a surface atom that the species has changed, in eV", "methods_and_checks": ["Plane-wave PAW DFT in VASP 6.6.1, as the difference of total energies with and without a core hole, corrected on a surface for the hole's periodic images. Each functional takes the same structure, which r²SCAN+rVV10 in our DFT code relaxed, mostly from a learned potential's proposal. Each element's binding energies are tied to one measured line, so the functionals' agreement on their size shows little, and it's their changes between members that test them. The runs have a frozen core, and on our test molecules r²SCAN's 2p shifts of Al, Si, P and S were on average 6 to 7% larger than all-electron PySCF's, by up to 0.6 eV, and some metals' were off by as large a share or more. A small shift whose initial- and final-state parts nearly cancel can be off by a larger one. A member with unlike atoms of an element gives the sort that its note names. Unless the quantity names an element, that atom can be of another element from one member to the next, as the one that binds comes first. Outside metals each face has its own zero, its vacuum level, so a change of binding energy between faces includes that of their potentials, and spectra wouldn't show it as it stands. Members can differ in their site and coverage, and their own records have the known errors."], "members": [{"member": "AlCl3", "note": "3d5/2 of surface Ru bonded to 3 H and 9 Ru, and to Al of the species; its sort is unchecked against measurements", "r²SCAN": -0.22, "RPBE": -0.21, "PBEsol": -0.26}, {"member": "AlMeCl2", "note": "3d5/2 of surface Ru bonded to 3 H and 9 Ru, and to Al of the species; its sort is unchecked against measurements", "r²SCAN": -0.24, "RPBE": -0.22, "PBEsol": -0.26}, {"member": "AlHMe2", "note": "3d5/2 of surface Ru bonded to 3 H and 9 Ru, and to Al of the species; its sort is unchecked against measurements", "r²SCAN": -0.2, "RPBE": -0.19, "PBEsol": -0.24}, {"member": "AlH3(NMe3)", "note": "3d5/2 of surface Ru bonded to 4 H and 9 Ru, and to Al of the species; its sort is unchecked against measurements", "r²SCAN": -0.03, "RPBE": -0.03, "PBEsol": -0.08}, {"member": "Al(NMe2)3", "note": "3d5/2 of surface Ru bonded to 2 H and 9 Ru, and to N of the species; its sort is unchecked against measurements", "r²SCAN": -0.1, "RPBE": -0.1, "PBEsol": -0.1}], "agreement": {"margin": 0.1, "all methods": {"on_each_member's_sign": {"agree": 3, "disagree": 0, "too_close_to_tell": 2}, "on_each_pair's_order": {"agree": 5, "disagree": 0, "too_close_to_tell": 5}}, "RPBE against r²SCAN": {"on_each_member's_sign": {"agree": 3, "disagree": 0, "too_close_to_tell": 2}, "on_each_pair's_order": {"agree": 5, "disagree": 0, "too_close_to_tell": 5}, "mean_difference": 0.008, "mean_absolute_difference_as_percent_of_the_mean_size": 5.1, "mean_absolute_difference_in_changes_between_members_as_percent_of_their_mean_size": 9.3}, "PBEsol against r²SCAN": {"on_each_member's_sign": {"agree": 3, "disagree": 0, "too_close_to_tell": 2}, "on_each_pair's_order": {"agree": 5, "disagree": 0, "too_close_to_tell": 5}, "mean_difference": -0.03, "mean_absolute_difference_as_percent_of_the_mean_size": 19.0, "mean_absolute_difference_in_changes_between_members_as_percent_of_their_mean_size": 22.2}}}, {"quantity": "C 1s binding energy from the Fermi level, in eV", "methods_and_checks": ["Plane-wave PAW DFT in VASP 6.6.1, as the difference of total energies with and without a core hole, corrected on a surface for the hole's periodic images. Each functional takes the same structure, which r²SCAN+rVV10 in our DFT code relaxed, mostly from a learned potential's proposal. Each element's binding energies are tied to one measured line, so the functionals' agreement on their size shows little, and it's their changes between members that test them. The runs have a frozen core, and on our test molecules r²SCAN's 2p shifts of Al, Si, P and S were on average 6 to 7% larger than all-electron PySCF's, by up to 0.6 eV, and some metals' were off by as large a share or more. A small shift whose initial- and final-state parts nearly cancel can be off by a larger one. A member with unlike atoms of an element gives the sort that its note names. Unless the quantity names an element, that atom can be of another element from one member to the next, as the one that binds comes first. Outside metals each face has its own zero, its vacuum level, so a change of binding energy between faces includes that of their potentials, and spectra wouldn't show it as it stands. Members can differ in their site and coverage, and their own records have the known errors."], "members": [{"member": "AlMeCl2", "note": "1s of C in AlMeCl2, bonded to 3 H and Al; its sort is unchecked against measurements", "r²SCAN": 282.56, "RPBE": 282.67, "PBEsol": 282.65}, {"member": "AlHMe2", "note": "1s of C in AlHMe2, bonded to 3 H and Al; its sort is unchecked against measurements", "r²SCAN": 282.78, "RPBE": 282.89, "PBEsol": 282.91}, {"member": "AlH3(NMe3)", "note": "1s of C in AlH3(NMe3), bonded to 3 H and N; its own record has a doubt; its sort is unchecked against measurements. With a hole in every cell the work function is under 2 eV, so the species probably draws too many electrons.", "r²SCAN": 287.08, "RPBE": 286.98, "PBEsol": 286.94}, {"member": "AlMe2(OiPr)", "note": "1s of C in AlMe2(OiPr) (which has no bond to the surface), bonded to H, O and 2 C; its sort is unchecked against measurements", "r²SCAN": 285.26, "RPBE": 285.27, "PBEsol": 285.29}, {"member": "AlEt3", "note": "1s of C in AlEt3 (which has no bond to the surface), bonded to 2 H, C and Al; its sort is unchecked against measurements", "r²SCAN": 282.78, "RPBE": 282.87, "PBEsol": 282.89}, {"member": "Al(NMe2)3", "note": "1s of C in Al(NMe2)3, bonded to 3 H and N; its sort is unchecked against measurements", "r²SCAN": 284.92, "RPBE": 284.95, "PBEsol": 284.95}], "agreement": {"margin": 0.1, "all methods": {"on_each_member's_sign": {"agree": 6, "disagree": 0}, "on_each_pair's_order": {"agree": 14, "disagree": 0, "too_close_to_tell": 1}}, "RPBE against r²SCAN": {"on_each_member's_sign": {"agree": 6, "disagree": 0}, "on_each_pair's_order": {"agree": 14, "disagree": 0, "too_close_to_tell": 1}, "mean_difference": 0.0417, "mean_absolute_difference_as_percent_of_the_mean_size": 0.0, "mean_absolute_difference_in_changes_between_members_as_percent_of_their_mean_size": 4.4}, "PBEsol against r²SCAN": {"on_each_member's_sign": {"agree": 6, "disagree": 0}, "on_each_pair's_order": {"agree": 14, "disagree": 0, "too_close_to_tell": 1}, "mean_difference": 0.0417, "mean_absolute_difference_as_percent_of_the_mean_size": 0.0, "mean_absolute_difference_in_changes_between_members_as_percent_of_their_mean_size": 5.1}}}, {"quantity": "N 1s binding energy from the Fermi level, in eV", "methods_and_checks": ["Plane-wave PAW DFT in VASP 6.6.1, as the difference of total energies with and without a core hole, corrected on a surface for the hole's periodic images. Each functional takes the same structure, which r²SCAN+rVV10 in our DFT code relaxed, mostly from a learned potential's proposal. Each element's binding energies are tied to one measured line, so the functionals' agreement on their size shows little, and it's their changes between members that test them. The runs have a frozen core, and on our test molecules r²SCAN's 2p shifts of Al, Si, P and S were on average 6 to 7% larger than all-electron PySCF's, by up to 0.6 eV, and some metals' were off by as large a share or more. A small shift whose initial- and final-state parts nearly cancel can be off by a larger one. A member with unlike atoms of an element gives the sort that its note names. Unless the quantity names an element, that atom can be of another element from one member to the next, as the one that binds comes first. Outside metals each face has its own zero, its vacuum level, so a change of binding energy between faces includes that of their potentials, and spectra wouldn't show it as it stands. Members can differ in their site and coverage, and their own records have the known errors."], "members": [{"member": "AlH3(NMe3)", "note": "1s of N in AlH3(NMe3), bonded to 3 C and Al; its own record has a doubt; its sort is unchecked against measurements. With a hole in every cell the work function is under 2 eV, so the species probably draws too many electrons.", "r²SCAN": 401.17, "RPBE": 401.27, "PBEsol": 401.26}, {"member": "Al(NMe2)3", "note": "1s of N in Al(NMe2)3, bonded to 2 C and Al, and to Ru of the surface; its sort is unchecked against measurements", "r²SCAN": 397.71, "RPBE": 397.77, "PBEsol": 397.97}], "agreement": {"margin": 0.1, "all methods": {"on_each_member's_sign": {"agree": 2, "disagree": 0}, "on_each_pair's_order": {"agree": 1, "disagree": 0}}, "RPBE against r²SCAN": {"on_each_member's_sign": {"agree": 2, "disagree": 0}, "on_each_pair's_order": {"agree": 1, "disagree": 0}, "mean_difference": 0.08, "mean_absolute_difference_as_percent_of_the_mean_size": 0.0, "mean_absolute_difference_in_changes_between_members_as_percent_of_their_mean_size": 1.2}, "PBEsol against r²SCAN": {"on_each_member's_sign": {"agree": 2, "disagree": 0}, "on_each_pair's_order": {"agree": 1, "disagree": 0}, "mean_difference": 0.175, "mean_absolute_difference_as_percent_of_the_mean_size": 0.0, "mean_absolute_difference_in_changes_between_members_as_percent_of_their_mean_size": 4.9}}}]}